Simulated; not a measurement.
{"series": "Crystals of M2I10", "what_changes": "the metal M, or the crystal's form", "about": "These values are gathered from the members' own records, and the series may have further members that aren't given here. A pair of members is compared in the methods that have both. The methods disagree on it if two put it in opposite orders, each by more than any stated margin, and it's otherwise too close to tell if one is within that margin. Signs are counted likewise. A percentage is null where the mean size is within the margin. Agreement between methods doesn't show that they're right.", "quantities": [{"quantity": "the static energy of sublimation, in kJ/mol", "methods_and_checks": ["Plane-wave PAW DFT in VASP 6.6.1, at 520 eV, without spin–orbit coupling. rev-vdW-DF2 relaxed the crystal, with its cell and in its starting symmetry unless a mode at Γ proved clearly unstable, and the free molecule. r²SCAN-D4, r²SCAN+rVV10 and, in all but the dearest crystals, PBE0-D4 are single points on those structures. The compound is taken to stay this crystal and to evaporate whole: melting, other crystal forms, the loss of a ligand and decomposition weren't calculated, so a value doesn't show that it can be sublimed. In a check against measurements, rev-vdW-DF2 met our marks for enthalpies and temperatures, but missed our mark for changes between like compounds. They're mostly halides, carbonyls, cyclopentadienyls and β-diketonates, with no amide or alkoxide. Some vibrations, single points and gases' shapes were redone after its first scores. On 69 measured crystals the enthalpy's mean error was 13% in rev-vdW-DF2, 13% in r²SCAN-D4, 19% in r²SCAN+rVV10 and 11% in PBE0-D4, with biases of +8%, +3%, +17% and +3%. Part of that is the measurements', as two of one compound differ by 13% on average, in the 39 that have several. In rev-vdW-DF2 the change between 92 like pairs was off by 14 kJ/mol (81% of its mean size), with the right sign in 40 of the 53 changes of 10 kJ/mol or more. On 29, the kelvins at which a measured pressure is reached were off by 8%, 12%, 8% and 12%, in that order of methods, and the pressures by a mean 1.0, 1.6, 1.0 and 1.7 powers of ten. For the 16 metal-organics, hypothetical packings included, log10 of the calculated pressure over the measured one averaged +1.2, +1.9, +0.1 and +2.4, and 9 M(acac)3's entropies of sublimation were 12 to 20% too high, which r²SCAN+rVV10's high enthalpies offset. Hypothetical packings were off by 24% in 25 enthalpies and 15% in 6 temperatures, in rev-vdW-DF2. The worst temperature, ZrBr4's, was off by -44%."], "members": [{"member": "Nb2I10 in P-1, COD 7221145", "note": "One k-point may be too few for the crystal's vibrations (its gap is 0.8 eV, and their cell has forces of up to 0.21 eV/Å), so the entropy and its lowest modes are less sure. A second DFT program, our DFT code, repeated 44 early crystals' static energies on the same structures. It differed by a mean 1.5% in r²SCAN+rVV10, but was always lower in rev-vdW-DF2: by 4 to 7% for compounds with carbon, and by up to 18% for halides.", "rev-vdW-DF2": 224.0, "r²SCAN-D4": 161.6, "r²SCAN+rVV10": 199.9, "PBE0-D4": 227.3}, {"member": "Ta2I10 in P-1, hypothetical, packed as its analogue in COD 7221145", "note": "One k-point may be too few for the crystal's vibrations (its gap is 1.1 eV, and their cell has forces of up to 0.15 eV/Å), so the entropy and its lowest modes are less sure. A second DFT program, our DFT code, repeated 44 early crystals' static energies on the same structures. It differed by a mean 1.5% in r²SCAN+rVV10, but was always lower in rev-vdW-DF2: by 4 to 7% for compounds with carbon, and by up to 18% for halides.", "rev-vdW-DF2": 211.5, "r²SCAN-D4": 150.4, "r²SCAN+rVV10": 189.2, "PBE0-D4": 218.9}], "agreement": {"margin": 2.0, "all methods": {"on_each_member's_sign": {"agree": 2, "disagree": 0}, "on_each_pair's_order": {"agree": 1, "disagree": 0}}, "r²SCAN-D4 against rev-vdW-DF2": {"on_each_member's_sign": {"agree": 2, "disagree": 0}, "on_each_pair's_order": {"agree": 1, "disagree": 0}, "mean_difference": -61.8, "mean_absolute_difference_as_percent_of_the_mean_size": 28.4, "mean_absolute_difference_in_changes_between_members_as_percent_of_their_mean_size": 10.4}, "r²SCAN+rVV10 against rev-vdW-DF2": {"on_each_member's_sign": {"agree": 2, "disagree": 0}, "on_each_pair's_order": {"agree": 1, "disagree": 0}, "mean_difference": -23.2, "mean_absolute_difference_as_percent_of_the_mean_size": 10.7, "mean_absolute_difference_in_changes_between_members_as_percent_of_their_mean_size": 14.4}, "PBE0-D4 against rev-vdW-DF2": {"on_each_member's_sign": {"agree": 2, "disagree": 0}, "on_each_pair's_order": {"agree": 1, "disagree": 0}, "mean_difference": 5.35, "mean_absolute_difference_as_percent_of_the_mean_size": 2.5, "mean_absolute_difference_in_changes_between_members_as_percent_of_their_mean_size": 32.8}}}, {"quantity": "the temperature at which the crystal's vapour pressure is 133 Pa, in K", "methods_and_checks": ["Plane-wave PAW DFT in VASP 6.6.1, at 520 eV, without spin–orbit coupling. rev-vdW-DF2 relaxed the crystal, with its cell and in its starting symmetry unless a mode at Γ proved clearly unstable, and the free molecule. r²SCAN-D4, r²SCAN+rVV10 and, in all but the dearest crystals, PBE0-D4 are single points on those structures. The compound is taken to stay this crystal and to evaporate whole: melting, other crystal forms, the loss of a ligand and decomposition weren't calculated, so a value doesn't show that it can be sublimed. Every method shares rev-vdW-DF2's harmonic vibrations. The crystal has no thermal expansion or disorder, which overstates the entropy of sublimation and the pressure. The gas is ideal, with one conformer and any mirror image. Above its melting point the real pressure is the liquid's, which is lower. In a check against measurements, rev-vdW-DF2 met our marks for enthalpies and temperatures, but missed our mark for changes between like compounds. They're mostly halides, carbonyls, cyclopentadienyls and β-diketonates, with no amide or alkoxide. Some vibrations, single points and gases' shapes were redone after its first scores. On 69 measured crystals the enthalpy's mean error was 13% in rev-vdW-DF2, 13% in r²SCAN-D4, 19% in r²SCAN+rVV10 and 11% in PBE0-D4, with biases of +8%, +3%, +17% and +3%. Part of that is the measurements', as two of one compound differ by 13% on average, in the 39 that have several. In rev-vdW-DF2 the change between 92 like pairs was off by 14 kJ/mol (81% of its mean size), with the right sign in 40 of the 53 changes of 10 kJ/mol or more. On 29, the kelvins at which a measured pressure is reached were off by 8%, 12%, 8% and 12%, in that order of methods, and the pressures by a mean 1.0, 1.6, 1.0 and 1.7 powers of ten. For the 16 metal-organics, hypothetical packings included, log10 of the calculated pressure over the measured one averaged +1.2, +1.9, +0.1 and +2.4, and 9 M(acac)3's entropies of sublimation were 12 to 20% too high, which r²SCAN+rVV10's high enthalpies offset. Hypothetical packings were off by 24% in 25 enthalpies and 15% in 6 temperatures, in rev-vdW-DF2. The worst temperature, ZrBr4's, was off by -44%."], "members": [{"member": "Nb2I10 in P-1, COD 7221145", "note": "One k-point may be too few for the crystal's vibrations (its gap is 0.8 eV, and their cell has forces of up to 0.21 eV/Å), so the entropy and its lowest modes are less sure. A second DFT program, our DFT code, repeated 44 early crystals' static energies on the same structures. It differed by a mean 1.5% in r²SCAN+rVV10, but was always lower in rev-vdW-DF2: by 4 to 7% for compounds with carbon, and by up to 18% for halides.", "rev-vdW-DF2": 558.0, "r²SCAN-D4": 391.0, "r²SCAN+rVV10": 490.0, "PBE0-D4": 566.0}, {"member": "Ta2I10 in P-1, hypothetical, packed as its analogue in COD 7221145", "note": "One k-point may be too few for the crystal's vibrations (its gap is 1.1 eV, and their cell has forces of up to 0.15 eV/Å), so the entropy and its lowest modes are less sure. A second DFT program, our DFT code, repeated 44 early crystals' static energies on the same structures. It differed by a mean 1.5% in r²SCAN+rVV10, but was always lower in rev-vdW-DF2: by 4 to 7% for compounds with carbon, and by up to 18% for halides.", "rev-vdW-DF2": 536.0, "r²SCAN-D4": 371.0, "r²SCAN+rVV10": 472.0, "PBE0-D4": 554.0}], "agreement": {"margin": 5.0, "all methods": {"on_each_member's_sign": {"agree": 2, "disagree": 0}, "on_each_pair's_order": {"agree": 1, "disagree": 0}}, "r²SCAN-D4 against rev-vdW-DF2": {"on_each_member's_sign": {"agree": 2, "disagree": 0}, "on_each_pair's_order": {"agree": 1, "disagree": 0}, "mean_difference": -166.0, "mean_absolute_difference_as_percent_of_the_mean_size": 30.3, "mean_absolute_difference_in_changes_between_members_as_percent_of_their_mean_size": 9.1}, "r²SCAN+rVV10 against rev-vdW-DF2": {"on_each_member's_sign": {"agree": 2, "disagree": 0}, "on_each_pair's_order": {"agree": 1, "disagree": 0}, "mean_difference": -66.0, "mean_absolute_difference_as_percent_of_the_mean_size": 12.1, "mean_absolute_difference_in_changes_between_members_as_percent_of_their_mean_size": 18.2}, "PBE0-D4 against rev-vdW-DF2": {"on_each_member's_sign": {"agree": 2, "disagree": 0}, "on_each_pair's_order": {"agree": 1, "disagree": 0}, "mean_difference": 13.0, "mean_absolute_difference_as_percent_of_the_mean_size": 2.4, "mean_absolute_difference_in_changes_between_members_as_percent_of_their_mean_size": 45.5}}}]}